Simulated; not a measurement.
{"formula": "LaSi10", "space_group": "P6_3/mmc", "property": "surface energy and work function", "of": {"face": "(0 0 0 1)", "termination": "LaSi10, with LaSi10 at 2.37 Å beneath it as cut"}, "method": {"name": "r²SCAN on a slab", "program": "dft", "known_error": "In our r²SCAN tests, work functions were 0.2 eV too low on average and up to 0.7 (37 faces of 16 crystals), and five elements' mean surface energies within 21% of measurement; compounds' are untested."}, "notes": ["The surface stress is rough: in our test on one face of a metal, it went from 0.8 to 1.9 N/m with the mesh and the thickness.", "The cut breaks 15.0 La–Si (3.36 to 3.43 Å) and 12.5 Si–Si (2.37 to 2.49 Å) bonds per nm², for the two new faces together.", "The slab is bare and stoichiometric. A learned potential (PET-OMat) chose its cut and starting positions, from which r²SCAN relaxed it, with its middle held. A reconstruction may have been missed, and no other thickness was tried."], "structure": {"cell": {"a": 9.606, "c": 4.737}, "sites": [["La", "2c", "1/3", "2/3", 0.25], ["Si", "2b", 0, 0, 0.25], ["Si", "6h", 0.1427, 0.2854, 0.25], ["Si", "6h", 0.5234, 0.0468, 0.25], ["Si", "6h", 0.8159, 0.6318, 0.25]], "relaxed_in": "r²SCAN", "starting_structure": "a calculated one from the Open Quantum Materials Database", "slab": {"atoms": 66, "thickness_A": 14.2, "surface_cell": {"a": 9.61, "b": 9.61, "gamma": 120.0}}}, "values": {"surface_energy_J_per_m2": 0.83, "work_function_eV": 4.2, "tensile_surface_stress_averaged_over_directions_N_per_m": 0.5, "outer_atoms_move_out_from_slab_middle_A": {"La": -0.25, "Si": {"least": -0.17, "greatest": 0.2}}}, "ground_state": {"method": "r²SCAN", "program": "dft", "energy_above_hull_meV_per_atom": 281, "magnetic_order": "none"}, "run_times": {"this_property": ["The learned potential PET-OMat, first guess at the structure, which DFT may not use (22 atoms): 9 s on 4 vCPUs (AMD EPYC).", "The learned potential PET-OMat, screening and relaxations of candidate slabs, 3 runs (at most 112 atoms): from 94 s (1 face) to 5.0 min (10 faces) on 16 vCPUs, summing to 9.2 min.", "r²SCAN relaxation in a fixed cell, 4 runs (cell with vacuum): from 22 s (66 atoms, 16 k-points, 4 steps) to 1.7 min (88 atoms, 16 k-points, 7 steps) on 16 vCPUs (AMD EPYC), summing to 4.0 min.", "r²SCAN single point, 8 runs: from 10 s (22 atoms, 504 k-points) to 72 s (88 atoms, 36 k-points, cell with vacuum) on 16 vCPUs (AMD EPYC), summing to 5.0 min.", "Together these used 4.9 vCPU-hours.", "These runs were for 4 cuts of its faces together."]}}